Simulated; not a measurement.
{"title": "C₂H₅* → H* + C₂H₄(g), at two bonded surface atoms (Al–C₂H₅ and bare As) on AlAs(110)", "sort": "β-hydride elimination", "process": "epitaxy on AlAs from the vapour, or its doping, pretreatment or contamination", "equation": "C₂H₅* → H* + C₂H₄(g)", "surface": "AlAs(110): unreconstructed, and the face of cleavage rather than the usual one of growth. It is clean but for the reacting site. The site is two bonded surface atoms (Al and As), of which the first bears C₂H₅ and the second nothing. In the equation, * marks a group on the surface.", "series": [{"series": "β-hydride elimination, as the crystal changes (reaction: C₂H₅* → H* + C₂H₄(g); face: (110); cover of the other sites: none; site: two bonded surface atoms; other atom's group: nothing)", "what_changes": "the crystal", "here": "AlAs, at two bonded surface atoms (Al–C₂H₅ and bare As)"}, {"series": "β-hydride elimination, as the reaction changes (crystal: AlAs; face: (110); cover of the other sites: none; site: two bonded surface atoms; other atom's group: nothing)", "what_changes": "the reaction", "here": "C₂H₅* → H* + C₂H₄(g), at two bonded surface atoms (Al–C₂H₅ and bare As)"}, {"series": "β-hydride elimination, as the face changes (reaction: C₂H₅* → H* + C₂H₄(g); crystal: AlAs; cover of the other sites: none; other atom's group: nothing)", "what_changes": "the face", "here": "(110), at two bonded surface atoms (Al–C₂H₅ and bare As)"}], "method": {"slab": "The slab has 5 atomic layers, and was built at the bulk's r²SCAN+rVV10 lattice constants. Its lowest layer is held, as is the underside's ending of H. The top's reconstruction and cover were chosen, and weren't tested against others. For this record DFT relaxed all but the 24 held atoms of the slab's 79 (Al₃₀As₃₀C₂H₁₇), in a periodic cell of 12.02 by 11.33 Å at 90° (1.36 nm²) that is 25 Å high.", "dft": "Plane-wave PAW DFT in our DFT code, with a cutoff of 510 eV (around which the plane waves fade out), a 2×2 mesh of k-points shifted from Γ by 0.5 and 0.5 of a step, Gaussian smearing of 0.02 eV and a dipole correction. Each gas is one molecule in a box, at the same cutoff. Structures were converged on r²SCAN+rVV10's own forces, to 0.03 eV/Å unless a doubt says otherwise, by our optimiser, in which a learned potential only chooses the next point. Each energy is then a single point with a search for lower electronic states, magnetic ones included. The values in HSE06-D3(BJ), rev-vdW-DF2 and RPBE are such single points on r²SCAN+rVV10's structures, and not those methods' own minima or saddles. RPBE has no dispersion term, so can put a state that dispersion binds, as it does a large adsorbed molecule, far too high.", "search": "Paths were searched with the potential PET-MAD (PET-MAD-S 1.6, learned from r²SCAN without spin), with D3(BJ) added. From 4 choices of reacting atoms it relaxed 105 poses with the bonds half made, tried to climb from 15 of them to saddles, and drove the bonds from 10 other starts, and found 11 paths, repeats included. The choices were of these sorts: the group's β H atom goes to the Al atom that bore the alkyl; the group's β H atom goes to a surface As atom that is bonded to its site; the group's β H atom goes to a surface As atom that is three or more bonds from its site. 3 of the lowest paths were then tried in DFT. The record gives one that runs downhill from the gas if there is one, and otherwise the lowest, preferring those without side reactions. Each saddle has a negative curvature in DFT, and was followed down on both sides. A lower path, or another reaction altogether, may exist.", "zero_point_terms": "They are harmonic, from the vibrations of 13 atoms at and around the reacting bonds, with all the others held. Each is for r²SCAN+rVV10's own states, and needn't suit a method whose value is between others.", "warnings": "The optimiser's points go through the program's interface for dynamics, which can warn of a trajectory's energy whenever the search jumps to an unrelated structure. A real change of electronic state at a given structure shows against its single point, and is then listed as a doubt."}, "known_errors": ["Too few measurements were found to check this sort of step. Against 2 barriers to ethylene's leaving from ethyl groups on Si(001), with and without Ge, with zero-point terms added and the lowest of our mechanisms for each, r²SCAN+rVV10 was off by 0.06 eV on average (3% of their mean size), and too high in 1. On the same structures the error was 0.17 eV (9%) in HSE06-D3(BJ), 0.16 eV (8%) in rev-vdW-DF2, 0.59 eV (31%) in RPBE. Both references rest on desorption peaks with an assumed prefactor, and are uncertain by about 15%.", "In 94 random steps of this kind, a second search with two to four times the tries found a path more than 0.1 eV lower, or one with no barrier, in 6, where barriers averaged 1.0 eV. Six slower ones hadn't ended, and neither search can find a mechanism that wasn't among its routes.", "On our structures, mostly of non-metals, VASP's single points repeated 133 of r²SCAN+rVV10's barriers to 0.008 eV on average (1% of their mean size), and 159 reaction energies to 0.012 eV (1%). A finer k-mesh moved such values by under 0.01 eV on average (under 1%), and by 0.17 eV at most.", "Energies are electronic ones, extrapolated to no smearing, with no zero-point, thermal or entropy terms and no spin–orbit coupling. They hold for this slab and coverage, and the slab's size wasn't varied for this case."], "reacting_bonds": {"site_and_mechanism": "the group's β H atom goes to a surface As atom that is bonded to its site", "bonds_to_form": ["H76–As4"], "bonds_to_break": ["C74–H76"], "bonds_free_to_break_or_stay": ["Al8–C74", "Al8–C73"]}, "outcome": "One saddle was found on the path. The path's largest rise is from the surface before the step to the products apart.", "values": [{"quantity": "barrier", "definition": "The energy of the saddle less that of the surface before the step.", "eV": {"r²SCAN+rVV10": 1.35, "HSE06-D3(BJ)": 1.42, "rev-vdW-DF2": 1.4, "RPBE": 1.49}, "agreement": "The slab's 3 methods with dispersion span 0.07 eV, or 5% of r²SCAN+rVV10's value.", "zero_point_term_to_add_eV": {"r²SCAN+rVV10": -0.19}}, {"quantity": "reverse barrier", "definition": "The energy of the saddle less that of the path's end.", "eV": {"r²SCAN+rVV10": 0.41, "HSE06-D3(BJ)": 0.43, "rev-vdW-DF2": 0.38, "RPBE": 0.43}, "agreement": "The slab's 3 methods with dispersion span 0.05 eV, or 12% of r²SCAN+rVV10's value.", "zero_point_term_to_add_eV": {"r²SCAN+rVV10": -0.02}}, {"quantity": "largest rise", "definition": "Each method's own largest rise from one state to a later one, between the reactants and the products, among the states that it calculated. In r²SCAN+rVV10 it's from the surface before the step to the products apart.", "eV": {"r²SCAN+rVV10": 1.78, "HSE06-D3(BJ)": 1.87, "rev-vdW-DF2": 1.65, "RPBE": 1.49}, "agreement": "The slab's 3 methods with dispersion span 0.22 eV, or 12% of r²SCAN+rVV10's value.", "zero_point_term_to_add_eV": {"r²SCAN+rVV10": -0.16}}, {"quantity": "reaction energy", "definition": "The energy of the products apart less that of the surface before the step. It's negative where the step releases energy. The surface after was relaxed from this path's end, and may not be in its lowest form.", "eV": {"r²SCAN+rVV10": 1.78, "HSE06-D3(BJ)": 1.87, "rev-vdW-DF2": 1.65, "RPBE": 1.3}, "agreement": "The slab's 3 methods with dispersion agree on the sign, and span 0.22 eV, or 12% of r²SCAN+rVV10's value. RPBE, without dispersion, has the same sign as r²SCAN+rVV10.", "zero_point_term_to_add_eV": {"r²SCAN+rVV10": -0.16}}, {"quantity": "reaction energy to the lowest product found", "definition": "The same equation's energy, to the lowest product found, which DFT relaxed from a like state that this or another case had reached on the same face. This case's series take this value. In it As4 is bonded to Al7, Al16 and Al8; Al8 is bonded to H76, As4, As20 and As5; H76 is bonded to Al8.", "eV": {"r²SCAN+rVV10": 1.61, "HSE06-D3(BJ)": 1.72, "rev-vdW-DF2": 1.47, "RPBE": 1.12}, "agreement": "The slab's 3 methods with dispersion agree on the sign, and span 0.25 eV, or 16% of r²SCAN+rVV10's value. RPBE, without dispersion, has the same sign as r²SCAN+rVV10."}, {"quantity": "reaction energy before anything leaves", "definition": "The energy of the path's end less that of the surface before the step.", "eV": {"r²SCAN+rVV10": 0.94, "HSE06-D3(BJ)": 0.99, "rev-vdW-DF2": 1.02, "RPBE": 1.06}, "agreement": "The slab's 3 methods with dispersion agree on the sign, and span 0.08 eV, or 9% of r²SCAN+rVV10's value. RPBE, without dispersion, has the same sign as r²SCAN+rVV10.", "zero_point_term_to_add_eV": {"r²SCAN+rVV10": -0.17}}, {"quantity": "desorption energy of what leaves", "definition": "The energy of the products apart less that of the path's end. It includes the surface's relaxation afterwards, and no barrier to it was searched for.", "eV": {"r²SCAN+rVV10": 0.84, "HSE06-D3(BJ)": 0.88, "rev-vdW-DF2": 0.63, "RPBE": 0.24}, "agreement": "The slab's 3 methods with dispersion agree on the sign, and span 0.25 eV, or 30% of r²SCAN+rVV10's value. RPBE, without dispersion, has the same sign as r²SCAN+rVV10.", "zero_point_term_to_add_eV": {"r²SCAN+rVV10": 0.01}}], "rate_constants": {"about": "log₁₀ of rates in s⁻¹ over one saddle at one site, by harmonic transition-state theory. Each takes its method's energies, and r²SCAN+rVV10's quantum vibrations of the atoms that the zero-point terms cover, with those under 50 cm⁻¹ raised to that. The spread is that of the methods with dispersion. It isn't the whole error, since tunnelling, other paths, anharmonic motion and the other atoms' entropy are left out. None is given where a barrier is too low for the theory, or from a molecule that the method binds by under 3kT. They haven't been checked against measurements, and aren't rates of growth or etching.", "tables": [{"of": "From the surface before the step over the saddle. The products lie above this saddle, so the whole step can be far slower.", "rates": [{"celsius": 400, "log10_per_second": {"r²SCAN+rVV10": 3.5, "HSE06-D3(BJ)": 3.0, "rev-vdW-DF2": 3.2, "RPBE": 2.5}, "spread_in_decades": 0.5}, {"celsius": 550, "log10_per_second": {"r²SCAN+rVV10": 5.2, "HSE06-D3(BJ)": 4.8, "rev-vdW-DF2": 4.9, "RPBE": 4.3}, "spread_in_decades": 0.4}, {"celsius": 700, "log10_per_second": {"r²SCAN+rVV10": 6.4, "HSE06-D3(BJ)": 6.0, "rev-vdW-DF2": 6.1, "RPBE": 5.6}, "spread_in_decades": 0.4}]}, {"of": "Backwards from the path's end over the saddle. The molecule can desorb instead, so this doesn't rank gases by how readily they react.", "rates": [{"celsius": 400, "log10_per_second": {"r²SCAN+rVV10": 9.2, "HSE06-D3(BJ)": 9.1, "rev-vdW-DF2": 9.5, "RPBE": 9.1}, "spread_in_decades": 0.4}, {"celsius": 550, "log10_per_second": {"r²SCAN+rVV10": 9.8, "HSE06-D3(BJ)": 9.7, "rev-vdW-DF2": 10.0, "RPBE": 9.6}, "spread_in_decades": 0.3}, {"celsius": 700, "log10_per_second": {"r²SCAN+rVV10": 10.1, "HSE06-D3(BJ)": 10.0, "rev-vdW-DF2": 10.3, "RPBE": null}, "spread_in_decades": 0.3}]}]}, "states": {"about": "All of these are r²SCAN+rVV10's, unless a key names another method. An atom's number is its place in the cell, and a bonded neighbour is any atom within about 1.3 times the sum of the covalent radii, which at a saddle can be a mere contact. Energies count from the surface before the step, with any arriving gas far away. An imaginary wavenumber is from DFT's curvature along a direction that the optimiser's model gave, so its size is a lower limit. Stiff vibrations are the harmonic ones above 1300 cm⁻¹, of the atoms around the reacting bonds alone. Atoms' moments are Hirshfeld's. A slab's gap and edges are those of the whole thin slab at its k-points, surface states and underside included, so they aren't the material's own. Those points omit Γ, so they can overstate even the slab's gap, and serve only to compare states. Where a molecule has no bound empty level, its LUMO is a state of its box. The dipole is the whole cell's, and is positive where its positive end is on top.", "in_order": [{"state": "the surface before the step", "is": "a minimum", "energy_eV": 0.0, "lengths_Å": {"H76–As4": 3.35, "C74–H76": 1.09, "Al8–C74": 2.92, "Al8–C73": 1.96}, "bonded_neighbours_Å": {"As4": "Al7 2.38, Al16 2.43, Al8 2.46", "Al8": "C73 1.96, As4 2.46, As20 2.50, As5 2.54", "C73": "H79 1.10, H78 1.10, C74 1.53, Al8 1.96", "C74": "H76 1.09, H75 1.09, H77 1.09, C73 1.53", "H76": "C74 1.09"}, "bader_charges_e": {"As4": -1.94, "Al8": 2.16, "C73": -0.69, "C74": 0.05, "H76": -0.02}, "moments_muB": {"cell": 1.0, "As5": 0.64}, "gap_eV": {"r²SCAN+rVV10": 0.78, "HSE06-D3(BJ)": 1.23}, "band_edges_from_the_vacuum_eV": {"r²SCAN+rVV10": {"highest_filled": -5.72, "lowest_empty": -4.93}, "HSE06-D3(BJ)": {"highest_filled": -5.93, "lowest_empty": -4.7}}, "dipole_e_Å": 0.06}, {"state": "the path's start", "is": "a minimum", "energy_eV": 0.0, "lengths_Å": {"H76–As4": 3.35, "C74–H76": 1.09, "Al8–C74": 2.92, "Al8–C73": 1.96}}, {"state": "the saddle", "is": "a saddle", "energy_eV": 1.35, "lengths_Å": {"H76–As4": 1.61, "C74–H76": 1.82, "Al8–C74": 2.84, "Al8–C73": 2.03}, "angles_deg": {"C74–H76–As4": 131}, "imaginary_wavenumber_per_cm": 687, "stiff_vibrations_per_cm": [1427, 1466, 1536, 3012, 3088, 3116, 3210], "bonded_neighbours_Å": {"As4": "H76 1.61, Al7 2.42, Al16 2.44, Al8 2.49", "Al8": "C73 2.03, As20 2.45, As5 2.46, As4 2.49", "C73": "H79 1.09, H78 1.10, C74 1.46, Al8 2.03", "C74": "H75 1.08, H77 1.08, C73 1.46", "H76": "As4 1.61"}, "bader_charges_e": {"As4": -1.44, "Al8": 2.15, "C73": -0.59, "C74": -0.09, "H76": -0.08}, "moments_muB": {"cell": 1.0, "C74": 0.44, "As4": 0.16}, "gap_eV": {"r²SCAN+rVV10": 0.98, "HSE06-D3(BJ)": 1.36}, "dipole_e_Å": 0.25}, {"state": "the path's end", "is": "a minimum", "energy_eV": 0.94, "lengths_Å": {"H76–As4": 1.51, "C74–H76": 3.5, "Al8–C74": 2.69, "Al8–C73": 2.0}, "stiff_vibrations_per_cm": [1425, 1472, 2201, 3024, 3089, 3142, 3237], "bonded_neighbours_Å": {"As4": "H76 1.51, Al7 2.44, Al16 2.48, Al8 2.55", "Al8": "C73 2.00, As5 2.45, As20 2.50, As4 2.55", "C73": "H79 1.09, H78 1.09, C74 1.45, Al8 2.00", "C74": "H77 1.08, H75 1.08, C73 1.45", "H76": "As4 1.51"}, "bader_charges_e": {"As4": -1.22, "Al8": 2.14, "C73": -0.62, "C74": -0.12, "H76": -0.21}, "moments_muB": {"cell": 1.0, "C74": 0.57}, "gap_eV": {"r²SCAN+rVV10": 0.4, "HSE06-D3(BJ)": 0.84}, "dipole_e_Å": 0.1}, {"state": "the surface after the step", "is": "a minimum", "lengths_Å": {"H76–As4": 1.51}, "stiff_vibrations_per_cm": [2199], "bonded_neighbours_Å": {"As4": "H76 1.51, Al7 2.43, Al16 2.49, Al8 2.54", "Al8": "As5 2.45, As20 2.47, As4 2.54", "H76": "As4 1.51"}, "bader_charges_e": {"As4": -1.23, "Al8": 1.49, "H76": -0.2}, "moments_muB": {"cell": 1.0, "Al8": 0.55}, "gap_eV": {"r²SCAN+rVV10": 0.59, "HSE06-D3(BJ)": 0.81}, "band_edges_from_the_vacuum_eV": {"r²SCAN+rVV10": {"highest_filled": -4.39, "lowest_empty": -3.8}, "HSE06-D3(BJ)": {"highest_filled": -4.47, "lowest_empty": -3.66}}, "dipole_e_Å": 0.11}, {"state": "the leaving gas", "is": "a molecule of C₂H₄", "stiff_vibrations_per_cm": [1386, 1472, 1683, 3120, 3138, 3196, 3226], "bonded_neighbours_Å": {"C73": "H79 1.08, H78 1.08, C74 1.32", "C74": "H77 1.08, H75 1.08, C73 1.32"}, "bader_charges_e": {"C73": -0.03, "C74": -0.03}, "homo_lumo_gap_eV": {"r²SCAN+rVV10": 6.24, "HSE06-D3(BJ)": 7.1}}]}, "structures": {"about": "Positions in Å of the reacting groups and the atoms that hold them, with the vacuum along +z. The slab is periodic in its plane, so two bonded atoms may be printed a cell apart. The minima and saddles are r²SCAN+rVV10's.", "the path's start": "As4 2.07 4.34 15.12; As5 6.04 3.96 15.54; Al7 -0.14 5.25 14.82; Al8 4.24 5.62 15.46; Al16 2.02 2.74 13.25; As20 4.00 6.96 13.36; C73 4.06 6.61 17.14; C74 3.85 5.69 18.36; H75 3.78 6.26 19.29; H76 2.94 5.10 18.26; H77 4.68 4.99 18.47; H78 4.95 7.23 17.28; H79 3.23 7.32 17.06", "the saddle": "As4 2.02 4.26 15.14; As5 5.99 4.01 15.51; Al7 -0.15 5.26 14.81; Al8 4.12 5.59 15.30; Al16 2.01 2.66 13.29; As20 4.03 7.04 13.32; C73 3.76 6.23 17.19; C74 3.13 5.14 17.93; H75 2.14 5.26 18.35; H76 2.32 4.06 16.70; H77 3.74 4.35 18.36; H78 4.77 6.45 17.56; H79 3.16 7.14 17.17", "the path's end": "As4 2.04 4.28 15.18; As5 6.02 3.95 15.55; Al7 -0.17 5.25 14.82; Al8 4.21 5.60 15.44; Al16 2.02 2.73 13.24; As20 4.01 6.96 13.35; C73 4.05 6.61 17.16; C74 3.85 5.52 18.10; H75 2.85 5.17 18.34; H76 1.82 3.30 16.31; H77 4.68 4.98 18.53; H78 4.99 7.16 17.31; H79 3.22 7.31 17.08"}, "run_times": ["relaxations with the learned potential PET-MAD and D3(BJ) (79 atoms): 34 s on 8 vCPUs (AMD EPYC).", "search for the step's paths with the learned potential PET-MAD and D3(BJ) (79 atoms): 1,076 s on 16 vCPUs (AMD EPYC).", "r²SCAN+rVV10 relaxation in our DFT code, with the learned potential PET-MAD choosing the steps, 3 runs (73 to 79 atoms): 224 to 1,059 s each on 16 vCPUs (AMD EPYC, AMD EPYC 9755, Intel Xeon).", "r²SCAN+rVV10 single point in our DFT code, with a search for lower electronic states, 6 runs (73 to 79 atoms): 125 to 291 s each on 16 vCPUs (AMD EPYC, AMD EPYC 9755).", "r²SCAN+rVV10 search for saddles and their ends in our DFT code, with the learned potential PET-MAD choosing the steps (79 atoms): 12,526 s on 16 vCPUs (Intel Xeon).", "r²SCAN+rVV10 relaxation of a molecule in our DFT code, with the learned potential PET-MAD choosing the steps (6 atoms): 33 s on 8 vCPUs (Intel Xeon).", "r²SCAN+rVV10 single point of a molecule in our DFT code, with a search for lower electronic states (6 atoms): 35 s on 8 vCPUs (Intel Xeon).", "rev-vdW-DF2 single point in our DFT code, with a search for lower electronic states, 2 runs (73 to 79 atoms): 73 to 158 s each on 16 vCPUs (AMD EPYC, AMD EPYC 9755).", "RPBE single point in our DFT code, with a search for lower electronic states, 2 runs (73 to 79 atoms): 69 to 139 s each on 16 vCPUs (AMD EPYC, Intel Xeon).", "HSE06-D3(BJ) single point in our DFT code, with a search for lower electronic states, 2 runs (73 to 79 atoms): 406 to 1,003 s each on 16 vCPUs (AMD EPYC, Intel Xeon).", "rev-vdW-DF2 single point of a molecule in our DFT code, with a search for lower electronic states (6 atoms): 42 s on 8 vCPUs (Intel Xeon).", "RPBE single point of a molecule in our DFT code, with a search for lower electronic states (6 atoms): 26 s on 8 vCPUs (Intel Xeon).", "HSE06-D3(BJ) single point of a molecule in our DFT code, with a search for lower electronic states (6 atoms): 49 s on 8 vCPUs (Intel Xeon).", "rev-vdW-DF2 single points on 3 structures in our DFT code, with a search for lower electronic states (79 atoms): 599 s on 16 vCPUs (Intel Xeon).", "RPBE single points on 3 structures in our DFT code, with a search for lower electronic states (79 atoms): 428 s on 16 vCPUs (Intel Xeon).", "HSE06-D3(BJ) single points on 3 structures in our DFT code, with a search for lower electronic states (79 atoms): 1,601 s on 16 vCPUs (AMD EPYC).", "r²SCAN+rVV10 force constants by finite differences in our DFT code, 4 runs (73 to 79 atoms): 1,486 to 5,834 s each on 16 vCPUs (AMD EPYC, Intel Xeon).", "r²SCAN+rVV10 force constants by finite differences in our DFT code (6 atoms): 139 s on 8 vCPUs (Intel Xeon)."]}